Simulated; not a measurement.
{"formula": "Ag2MnHCl6", "space_group": "Pnnm", "property": "relaxed structure and formation energy", "method": {"name": "r²SCAN+U (U = 1.7 eV on Mn)", "program": "dft", "known_error": "On oxides and halides with a U in our tests, it missed measured formation enthalpies by 0.03 eV per atom and volumes by 1% on average. Its competing phases and elements may have used any of our builds. Put on one zero, their energies agreed within 0.13 meV per atom in nine of ten, but about one magnetic run in fifty ended in another state."}, "notes": ["A learned potential took the relaxation's first steps, and DFT finished it. No distortion of lower symmetry was looked for, except any that an order of spins or orbitals brings, so the crystal may be unstable against one.", "The hull is built from a list of measured and predicted phases of these elements, in the same method. Most of those were relaxed by a learned potential and then loosely by DFT, which in a few left the potential's cell as it was.", "The energies of the metals with a U, and of O₂, F₂ and Cl₂, each have a shift that is fitted to measured formation enthalpies.", "A label such as Cl1 counts that element's sites, in the structure's order.", "Our list of phases has no other structure of this formula, so none was compared.", "In our tests on five chlorides and bromides, the gap in r²SCAN with a U was up to 1.5 eV too narrow.", "r²SCAN+U can choose the wrong magnetic order, or give one to a crystal that really has none."], "caution": "Some of these results are doubtful; see the notes after them.", "structure": {"cell": {"a": 5.789, "b": 6.819, "c": 11.043}, "sites": [["Ag", "4e", 0, 0, 0.1845], ["Mn", "2c", 0, 0.5, 0], ["H", "2d", 0, 0.5, 0.5], ["Cl", "4g", 0.2814, 0.1355, 0], ["Cl", "8h", 0.2194, 0.6493, 0.1494]], "relaxed_in": "r²SCAN+U (U = 1.7 eV on Mn)", "before_relaxation": {"source": "a calculated one from the Alexandria database", "space_group": "Pnnm", "cell": {"a": 5.829, "b": 7.066, "c": 10.983}, "sites": [["Ag", "4e", 0, 0, 0.1845], ["Mn", "2c", 0, 0.5, 0], ["H", "2d", 0, 0.5, 0.5], ["Cl", "4g", 0.2823, 0.1306, 0], ["Cl", "8h", 0.2115, 0.645, 0.147]]}}, "values": {"formation_energy_eV_per_atom": -0.832, "energy_above_hull_meV_per_atom": 69, "band_gap_eV": 0.25, "gap_is_direct": false, "least_direct_gap_eV": 0.29, "density_g_per_cm3": 3.69, "volume_Å3_per_atom": 21.8, "magnetic_order": "ferromagnetic", "kind_of_order_is_decided_in_this_method": true, "net_moment_μB_per_formula_unit": 4.0, "dimensions_of_bonding": 3, "is_polar": false, "nearest_neighbours_Å": {"H–Cl": 1.57, "Mn–Cl": 2.32, "Ag–Cl": 2.65}, "neighbours": {"Ag": "6 Cl (2 at 2.65, 2 at 2.74 and 2 at 2.77 Å) [AgCl₆ octahedron, angles 83 to 99°]", "Mn": "6 Cl (4 at 2.32 and 2 at 2.97 Å)", "H": "2 Cl at 1.57 Å (180° apart)", "Cl1": "1 H at 1.57 Å, 2 Ag at 2.77 Å and 1 Mn at 2.97 Å", "Cl2": "1 Mn at 2.32 Å and 2 Ag at 2.65 and 2.74 Å"}, "shortest_distances_of_other_pairs_Å": {"Ag–Mn": 3.97}, "lowest_mixture_of_other_formulas": [{"formula": "MnCl2", "space_group": "R-3m", "share_of_atoms": 0.3, "formation_energy_eV_per_atom": -1.637, "structure_is_from": "the Materials Project"}, {"formula": "Ag3Cl5", "space_group": "C2/m", "share_of_atoms": 0.267, "formation_energy_eV_per_atom": -0.569, "structure_is_by_analogy": true}, {"formula": "Ag3Cl4", "space_group": "P-1", "share_of_atoms": 0.233, "formation_energy_eV_per_atom": -0.613, "structure_is_by_analogy": true}, {"formula": "HCl", "space_group": "Cmc2_1", "share_of_atoms": 0.2, "formation_energy_eV_per_atom": -0.573, "structure_is_from": "the Materials Project"}], "energy_above_that_mixture_meV_per_atom": 69}, "notes_on_the_results": {"notes": ["Through its 6 Cl, Ag shares edges with 1 Ag and 2 Mn, and corners with 4 Ag (Ag–Cl–Ag 121°) and 2 Mn. Through its 6 Cl, Mn shares edges with 4 Ag, and corners with 4 Ag.", "The formation energy is relative to fcc Ag, Mn's fitted energy, H₂ molecules and Cl₂'s fitted energy.", "Occupations of the d shells' natural orbitals, out of 1 for each spin, with U = 1.7 eV on Mn: Mn, majority 1.00 × 3, 0.99, 0.74 and minority 0.23, 0.07 × 2, 0.05 × 2.", "The electrons with a U may settle in several states, and this is the lowest that a search found in this cell.", "The band gap is indirect, from a point near k = (0, 0.35, 0) to a point near k = (0.41, 0, 0). Both edges of the gap belong to the majority spin. The least direct gap within one spin lies at a point near k = (0.41, 0, 0). Here k is in the reciprocal axes of the conventional cell."]}, "run_times": {"relaxation_and_ground_state": ["The learned potential PET-OMat, first guess at the structure, which DFT may not use (20 atoms): 5 s on 4 vCPUs (AMD EPYC).", "r²SCAN+U single point, 6 runs (20 atoms, spin-polarised): from 22 s (18 k-points, light settings) to 48 s (32 k-points, light settings) on 4 vCPUs (Intel Xeon), summing to 3.4 min.", "r²SCAN+U single point, 13 runs (spin-polarised): from 11 s (40 atoms, 16 k-points, light settings) to 4.4 min (80 atoms, 36 k-points) on 16 vCPUs, summing to 13 min.", "r²SCAN+U search for the lowest filling of the orbitals, 2 runs (20 atoms, 8 k-points, spin-polarised, light settings): 28 to 29 s each on 4 vCPUs (Intel Xeon).", "r²SCAN+U relaxation (20 atoms, 48 k-points, spin-polarised, 6 steps): 34 s on 16 vCPUs (Intel Xeon).", "r²SCAN+U single point with band energies, 2 runs (20 atoms, 144 k-points, spin-polarised): 34 s (bands at 25 k-points) and 66 s (bands at 89 k-points) on 16 vCPUs (Intel Xeon).", "Together these used 4.4 vCPU-hours."]}}